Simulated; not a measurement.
{"formula": "In2TeSe4", "space_group": "I4/m", "property": "point defect", "of": {"defect": "In vacancy"}, "method": {"name": "r²SCAN+rVV10 supercell at one k-point, searched from several starting structures in PBEsol, corrected for its size, and set against HSE06's band edges", "program": "VASP 6.6.1, with our DFT code for the band edges and the permittivity, and pydefect 0.10.1 for the correction", "known_error": "This sort of defect wasn't checked systematically, but donors' levels deeper than 0.1 eV were 0.4 eV from measured ones on average, and anion vacancies' 0.6 eV; formation energies were 0.5 eV off for Schottky and Frenkel pairs, nearly all in halides, and a like calculation of neutral oxygen vacancies was 0.8 eV off."}, "notes": ["Charges from +3 to −1 were calculated, in a supercell of 56 atoms whose images lie 12.8 Å apart. There, at one mean-value k-point, away from Γ, VASP relaxed 18 defect structures with PBEsol, and then, with r²SCAN+rVV10, the best at each charge that the defect held. A relaxation stops, often at its first step in the second functional, once it is predicted to gain under 4 meV more in the first or 8 meV in the second, and that gain is counted. One that runs out of steps may have up to 50 meV left. The size correction (after Kumagai and Oba) uses a static permittivity of 10 to 23 by axis.", "The remaining notes are on the crystal's structure and ground state.", "The gap in r²SCAN+rVV10 is typically 20 to 30% too narrow, by our tests."], "caution": "Some of these results are doubtful; see the notes after them.", "values": {"host_band_gap_eV": 2.05, "stable_charges": null, "transition_levels": [{"charges": "+1/0", "above_valence_band_eV": 0.16, "below_conduction_band_eV": 1.89}, {"charges": "0/-1", "above_valence_band_eV": 0.43, "below_conduction_band_eV": 1.62}], "formation_energy_with_fermi_level_at_valence_band_top_eV": {"+3": 2.34, "+2": 2.13, "+1": 2.07, "0": 2.23, "-1": 2.66}, "formation_energy_with_fermi_level_in_mid_gap_eV": null, "growth_for_these_energies": {"favours_the_defect": "most", "chemical_potentials_from_elements_at_0_K_eV": {"In": -1.69}, "in_equilibrium_with": ["elemental Se", "solid TeSe₂ from the Materials Project"]}, "opposite_growth": {"chemical_potentials_from_elements_at_0_K_eV": {"In": -1.62}, "in_equilibrium_with": ["solid Te₂Se from our own calculations", "solid In₂Se₃ (structure by analogy)"], "adds_to_formation_energy_eV": 0.07}, "unpaired_electrons": {"+1": 0, "0": 1, "-1": 2}, "capture_of_a_carrier": {"charge_before": 0, "captures": "electron", "zero_phonon_line_eV": 1.62, "relaxation_energy_eV": 1.46, "mean_phonon_energy_meV": 12, "huang_rhys_factor": 126.6, "classical_barrier_to_nonradiative_capture_eV": 0.0, "emission_peak_if_radiative_eV": null, "emission_width_at_300_K_eV": null}}, "structure": {"cell": {"a": 7.566, "c": 6.965}, "sites": [["In", "4d", 0, 0.5, 0.25], ["Te", "2a", 0, 0, 0], ["Se", "8h", 0.1891, 0.3236, 0]], "relaxed_in": "r²SCAN+rVV10", "starting_structure": "a calculated one from the Alexandria database"}, "ground_state": {"method": "r²SCAN+rVV10", "program": "our DFT code", "energy_above_hull_meV_per_atom": 0, "magnetic_order": "none"}, "notes_on_the_results": {"notes": ["Aligned by the mean electrostatic potential, HSE06's valence-band top lies 0.28 eV below r²SCAN+rVV10's, and its conduction-band bottom 0.16 eV above r²SCAN+rVV10's, whose gap is 1.61 eV with the supercell's settings. These values leave out spin–orbit coupling, which hardly changes the ground state's gap. Unless it is said below, a deep level stays put while those edges move, so its depth changes by that edge's shift.", "At a charge of −1, with two unpaired electrons and 75% of the atoms' spin on four Se and four Te, its 4 nearest Se (at first 2.62 Å away) move about 0.05 Å outwards. At a charge of 0, with one unpaired electron and 69% of the atoms' spin on two Te and two Se, its 4 nearest Se (at first 2.62 Å away) move by up to 0.1 Å outwards and 0.8 Å inwards, and two Se have formed a bond of 2.43 Å. At a charge of +1, its 4 nearest Se (at first 2.62 Å away) move about 0.7 Å inwards, and 4 atoms have between them formed 2 Se–Se bonds of 2.46 Å.", "At a charge of 0 the defect can capture an electron from the conduction-band bottom, which frees 1.62 eV. The atoms then move, by 14.9 amu^½ Å in mass-weighted distance, and give 1.46 eV to phonons, so the emission peaks at 0.16 eV. Of that relaxation, 0.15 eV is the correction for the cell's size, mostly for the ions' polarisation beyond it. The motion and its forces are only those within the cell. By the forces that set off that motion, the phonons' mean energy is 12 meV, and so the Huang–Rhys factor is 127. That makes the band 0.31 eV wide at half its height in the cold, and 0.65 eV at 300 K. The two states' parabolas cross 0.00 eV up, which is the classical barrier to capture without light. Any error in HSE06's gap passes into these energies. Stiff modes rule the phonons' mean energy, so the Huang–Rhys factor is a lower bound. By these energies so much of what the capture frees goes to phonons that it would hardly give light, so its peak and width are only for information. In our tests in GaN, this method's emission peaks were 0.15 to 0.9 eV too low.", "A separate search, for the crystal's doping limits, found this defect lower, with a formation energy at the valence-band top of 3.43 eV at a charge of −2. So which charges are stable isn't settled, nor is any level or energy that this undercuts. With the Fermi level at the valence-band top, Se on In's site and a distant vacancy of Se together cost 0.6 eV less, so there this vacancy may turn into such a pair.", "These numbers aren't settled, and are only for information. The charges that came out stable are +1, 0 and −1. In mid-gap the formation energy came out at 1.63 eV.", "At a charge of +3 and +2, where it isn't stable, the last carriers may be the band's own, which only so small a cell holds near the defect. The level (+1/0) lies inside r²SCAN's own valence band, and would leave the gap if it moved with that edge to HSE06's. By this method, the last hole at a charge of +1 is bound hardly more deeply, if at all, than one that traps itself in the perfect crystal, which gains perhaps 0.20 eV with its self-interaction avoided. So it may belong or pass to the host, and that charge may not be stable. Each charge's spin was chosen at a k-point that splits degenerate levels, and in PBEsol unless another came close there, so a higher one may be the true one."]}, "run_times": {"this_property": ["Our DFT code, r²SCAN single point, 2 runs (7 atoms): 5 s (45 k-points) and 33 s (192 k-points) on 4 vCPUs (Intel Xeon Platinum 8488C).", "Our DFT code, r²SCAN single point with band energies, 5 runs (7 atoms): from 5 s (45 k-points, bands at 43 k-points) to 15 s (45 k-points, bands at 57 k-points) on 4 vCPUs, summing to 53 s.", "Our DFT code, HSE06 single point with band energies (7 atoms, 45 k-points, bands at 7 k-points): 72 s on 16 vCPUs (Intel Xeon).", "Our DFT code, r²SCAN DFPT Γ-point phonons, permittivity and Born charges with their ground state (7 atoms, 72 k-points, 6×6×6 k-mesh for the density and further k-points of its own for the field's response): 3.3 min on 4 vCPUs (Intel Xeon Platinum 8375C).", "pydefect, finite-size charge corrections, 19 runs: 1 to 3 s each on 4 vCPUs, summing to 45 s.", "Its runs, timed or not, include those on the perfect crystal, and any on an element, but not those behind its hull of competing phases."]}}